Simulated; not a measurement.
{"fragment": "O2", "formula": "O2", "covered_by": "Cl*, 6 in the cell, or 5.9 a nm²", "face": "Ru(0001)", "about": "Part of a network of reactions for the thermal atomic layer deposition of Ru on itself. The slab was cut from the crystal at rev-vdW-DF2's lattice (a = 2.711, c = 4.276 Å), and is 6.4 Å thick, with its lowest 50% of atoms held. In rev-vdW-DF2's tests of this slab with Cl, CO and an adatom, a finer k-mesh than the energies' moved an energy of adsorption by up to 0.01 eV (0.5%), a wider cell (where the site was the same) by 0.01 eV (0.6%), and more held layers by 0.07 eV (3.3%), where the percentages are of those energies' mean size.", "method": "Plane-wave PAW DFT in our DFT code. rev-vdW-DF2 made the structures and vibrations, from starts that learned potentials proposed, and r²SCAN+rVV10, optB88-vdW and RPBE are single points on those structures. optB88-vdW is close kin to rev-vdW-DF2, so their agreement shows little. RPBE has no dispersion, so it binds large fragments too weakly, to the slab and to each other. A star marks what is adsorbed. Energies are electronic, with no zero-point energy unless they say so. PET-MAD ran with D3 dispersion. The slab is Ru64, with its lowest 32 atoms held, in a cell of 1.02 nm² by 22.5 Å, with a dipole correction. Its k-mesh is 2×2 shifted for structures and 3×3 shifted for energies, which are extrapolated from a Gaussian smearing of 0.2 eV. Each energy had a search for lower electronic states. rev-vdW-DF2's also tested for a magnet, and the other methods have spin only where it found one. In a bond or a structure the slab's atoms are marked (s) and the layer's (l), and z is from the slab's highest atom under the layer alone. Atoms count as bonded within 1.22 times the sum of their covalent radii plus 0.1 Å, and hollows of different stacking aren't told apart. Wavenumbers are with the slab held still, so by the reduced mass the stretch of a bond to one of its atoms is too low, by up to about half where that atom is much the lighter. The layer is held still too, so the stretch of a heavy atom's bond to one of its light atoms can be several times too low. The layer's copies are spectators, and whatever the equation names is added to them. Every structure has that same count, which stay whole on the slab but are arranged anew, and its energy is taken against the layer alone, as its own search arranged it, which needn't be the lowest way. What is added can squeeze the spectators into the rest of a small cell, which can cost more than on a wide face at this coverage. Only a metal atom that is added, bare or in a complex, may bond to spectators, and not if one of its ligands is their like. Any other bond to one counts as another species, and so as another step. Whether such a layer would form, or last at a process's temperature, isn't tested here.", "the_layer_alone_in_rev-vdW-DF2": {"copies_by_their_bonds": {"Cl to 3 Ru": 4, "Cl to 2 Ru": 2}}, "known_errors": ["Against 9 binding energies of H, O and small molecules on Ru, Rh and Ir, derived from measurements, the mean absolute error was 0.33 eV (29% of the mean size) in rev-vdW-DF2, 0.49 (43%) in r²SCAN+rVV10, 0.33 (29%) in optB88-vdW and 0.29 (25%) in RPBE. In rev-vdW-DF2, all of them were too strong. RPBE's error is mostly that of NH₃ and two alkanes, which it binds too weakly or not at all. In rev-vdW-DF2, 7 differences between them of over 0.2 eV (0.61 on average) were 25% off, and 100% had the right sign. So rev-vdW-DF2 missed our pass mark (0.2 eV and 25%, with differences under 50% off and 85% right in sign). Trends between faces are barely tested. No measured case had a halogen, a precursor or a large ligand, or was on Mo or a compound.", "That check is of clean faces. Among spectators only two values were checked, water's binding among O on Ru and CO's barrier to burning among O on Rh (with 0.44 of a layer, against the measured 0.5), and the mean absolute error was 0.18 eV (20% of the mean size) in rev-vdW-DF2, 0.33 (37%) in r²SCAN+rVV10, 0.18 (21%) in optB88-vdW and 0.27 (30%) in RPBE. These are too few for a pass.", "A lower arrangement may exist. A fragment that is no step's reactant has seldom had such a start.", "Of 161 random states and tops on covered faces, a search twice as long from another seed found one lower by over 0.1 eV for 29 (18%), by 1.12 eV at most, and only a higher one for 25. It found one for 1 of the 2 that had none.", "In 14 random cases with no spin in the narrower cells, VASP's r²SCAN+rVV10 gave the saddles' heights over their two ends within 0.008 eV of this program's on average (1.0% of their mean size), and 0.04 eV at worst."], "search": "The learned potential PET-MAD relaxed 56 starts, and then 32 changes to the lowest. The starts brought the free molecule down onto the layer or into a hole in it, or took its poses from the clean face, so a lower form may lie behind a barrier. One more had DFT's state on the clean face, held while the spectators settled. Another learned potential relaxed the lowest again. DFT relaxed 6 of the proposed structures.", "reaction": "O2(g) → O2*", "its_energy_eV": {"covered": {"rev-vdW-DF2": -1.8, "r²SCAN+rVV10": -1.71, "optB88-vdW": -1.88, "RPBE": -0.92, "range": "0.96 eV, 61% of their mean size (0.17 eV without RPBE)", "signs": "agree"}}, "in_rev-vdW-DF2": {"bonded": "O to 1 Ru; O to 2 Ru", "bonds_to_the_slab_Å": {"O1–Ru(s)": [1.97], "O2–Ru(s)": [2.08, 2.1]}, "own_bonds_Å": {"O1–O2": 1.46}, "bader_charge_e": -0.85, "bader_charges_e": {"O1": -0.4, "O2": -0.45}, "work_function_eV": {"the_layer_alone": 5.26, "with_it": 5.55}, "wavenumbers_cm-1": "178 210 357 384 456 636", "to_the_nearest_spectators_Å": ["O2–Cl(l) 3.05", "O2–Cl(l) 3.12", "O1–Cl(l) 3.57"], "structure_Å": "O1 0.00 0.00 1.88; O2 0.01 -1.44 1.65; Ru(s) 0.05 0.62 0.01; Ru(s) -1.31 -1.77 0.08; Ru(s) 1.44 -1.73 0.14; Cl(l) 3.02 -1.77 2.08; Cl(l) -2.83 -2.70 1.96; Cl(l) 2.81 2.20 1.92"}, "notes": ["So that value says nothing of the layer's effect, and isn't given."], "run_times": ["a search for a fragment's layers with the learned potential PET-MAD (77 atoms): 969 s on 16 vCPUs (AMD EPYC).", "anneals by molecular dynamics, and relaxations with a learned potential, and not DFT (70 atoms): 92 s on one shared H100.", "relaxations with a learned potential, and not DFT, 2 runs (70 to 72 atoms): 1 to 2 s each on one shared H100.", "rev-vdW-DF2 relaxation of a slab in our DFT code, 10 runs (70 to 72 atoms): 33 to 245 s each on 16 vCPUs (AMD EPYC, Intel Xeon).", "rev-vdW-DF2 single point on a slab in our DFT code, with a search for lower electronic states, 4 runs (70 to 72 atoms): 41 to 344 s each on 16 vCPUs (AMD EPYC, Intel Xeon).", "a search for a fragment's poses with the learned potential PET-MAD (66 atoms): 117 s on 16 vCPUs (AMD EPYC).", "a search for a fragment's poses among spectators with the learned potential PET-MAD (72 atoms): 235 s on 16 vCPUs (AMD EPYC).", "a search for spectators' places around a held fragment with the learned potential PET-MAD (72 atoms): 108 s on 16 vCPUs (Intel Xeon).", "r²SCAN+rVV10 single point on a slab in our DFT code, with a search for lower electronic states, 2 runs (70 to 72 atoms): 159 to 194 s each on 16 vCPUs (AMD EPYC, Intel Xeon).", "optB88-vdW single point on a slab in our DFT code, with a search for lower electronic states, 2 runs (70 to 72 atoms): 43 to 58 s each on 16 vCPUs (AMD EPYC).", "RPBE single point on a slab in our DFT code, with a search for lower electronic states, 2 runs (70 to 72 atoms): 26 to 37 s each on 16 vCPUs (AMD EPYC).", "rev-vdW-DF2 force constants of an adsorbate by finite differences in our DFT code (72 atoms): 549 s on 16 vCPUs (Intel Xeon)."]}